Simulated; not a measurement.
{"formula": "Cs4TiS4", "space_group": "P4_2/nmc", "property": "band gap", "method": {"name": "HSE06, without phonons or spin–orbit coupling, but for the values that name the coupling", "program": "dft", "known_error": "In our tests on 150 semiconductors to which it gave 1 to 4 eV, HSE06 missed the measured gap by 0.3 eV on average, and was up to about 1 eV too narrow in ionic ones."}, "values": {"band_gap_eV": 3.66, "gap_type": "indirect", "valence_top_at": "M", "conduction_bottom_at": "R", "least_direct_gap_eV": 3.71, "least_direct_gap_at": "M", "band_gap_with_spin_orbit_eV": 3.62}, "structure": {"origin_choice": 2, "cell": {"a": 9.482, "c": 7.297}, "sites": [["Cs", "8g", 0.25, 0.033, 0.6075], ["Ti", "2a", 0.75, 0.25, 0.75], ["S", "8g", 0.25, 0.5519, 0.0746]], "relaxed_in": "r²SCAN+rVV10", "starting_structure": "a calculated one from the Alexandria database"}, "ground_state": {"method": "r²SCAN+rVV10", "program": "dft", "energy_above_hull_meV_per_atom": 0, "band_gap_eV": 2.91, "magnetic_order": "none"}, "notes_on_the_results": {"notes": ["The gap with spin–orbit coupling is HSE06's, less the 0.04 eV that the coupling takes from the gap in r²SCAN on this structure."]}, "run_times": {"this_property": ["HSE06 single point with band energies (18 atoms, 16 k-points, bands at 1 k-point): 16 s on 32 vCPUs (Intel Xeon).", "r²SCAN single point, 2 runs (18 atoms): 14 s (16 k-points) and 32 s (72 k-points) on 4 vCPUs (Intel Xeon).", "r²SCAN single point with band energies, 2 runs (18 atoms, 16 k-points): 6 s (bands at 32 k-points) and 11 s (bands at 19 k-points) on 16 vCPUs.", "r²SCAN+SOC single point with band energies (18 atoms, 16 k-points, with a search for the band edges over many further k-points): 17 s on 16 vCPUs (AMD EPYC).", "Together these used 21 vCPU-minutes.", "Of these, the runs added for a study of the band edges with spin–orbit coupling (methods run: r²SCAN, r²SCAN+SOC) used 12 vCPU-minutes.", "A calculation may also rest on runs that weren't added for it."]}}